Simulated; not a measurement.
{"formula": "Ba2PdZrO6", "space_group": "Fm-3m", "property": "infrared spectrum", "method": {"name": "r²SCAN, from the harmonic vibrations at Γ and the Born charges", "program": "dft", "known_error": "In our tests of r²SCAN on 200 measured infrared and Raman lines of 41 crystals, half of the frequencies were within 1.6% and nine in ten within 7%, soft ones worst, but no intensity was compared with a measurement."}, "notes": ["By symmetry, the optical modes are A1g + Eg + 2T2g, seen in Raman spectra alone; 4T1u, seen in infrared spectra alone; and T1g + T2u, seen in neither.", "Only a few kinds of bond are examined in naming a mode's motion, so it may also stretch others.", "The lines are at their harmonic, transverse frequencies. Stability away from Γ wasn't calculated. Intensities are areas, averaged over directions and for a mole of the formula as it's written. A relative one has the largest as 100, and is null where symmetry forbids the line. Only the main shares of the kinetic energy are given.", "The remaining notes are on the crystal's structure and ground state.", "In our tests on compounds of Rh, Ir, Pd, Pt or Au with oxygen or a halogen, the gap in r²SCAN was typically 30 to 50% narrower than HSE06's, which may itself be too wide."], "structure": {"cell": {"a": 8.191}, "sites": [["Ba", "8c", 0.25, 0.25, 0.25], ["Pd", "4a", 0, 0, 0], ["Zr", "4b", 0.5, 0.5, 0.5], ["O", "24e", 0.2458, 0, 0]], "relaxed_in": "r²SCAN", "starting_structure": "a calculated one from the Alexandria database"}, "values": {"infrared_active_lines": 4, "strongest_line_cm-1": 514, "its_intensity_km_per_mol": 8372, "total_intensity_km_per_mol": 14544, "highest_polar_longitudinal_frequency_cm-1": 698, "lines": [{"frequency_cm-1": 120, "symmetry": "T2g", "relative_intensity": null, "raman_active": true, "kinetic_energy": "Ba 100%"}, {"frequency_cm-1": 131, "symmetry": "T1g", "relative_intensity": null, "raman_active": false, "kinetic_energy": "O 100%"}, {"frequency_cm-1": 137, "symmetry": "T1u", "relative_intensity": 9, "raman_active": false, "kinetic_energy": "Ba 51%, Pd 21%, O 17%"}, {"frequency_cm-1": 255, "symmetry": "T1u", "relative_intensity": 48, "raman_active": false, "kinetic_energy": "Zr 72%, O 20%"}, {"frequency_cm-1": 287, "symmetry": "T2u", "relative_intensity": null, "raman_active": false, "kinetic_energy": "O 100%"}, {"frequency_cm-1": 349, "symmetry": "T1u", "relative_intensity": 17, "raman_active": false, "kinetic_energy": "O 56%, Pd 42%"}, {"frequency_cm-1": 351, "symmetry": "T2g", "relative_intensity": null, "raman_active": true, "kinetic_energy": "O 100%"}, {"frequency_cm-1": 514, "symmetry": "T1u", "relative_intensity": 100, "raman_active": false, "kinetic_energy": "O 91%", "motion": "stretches Pd–O and Zr–O"}, {"frequency_cm-1": 633, "symmetry": "Eg", "relative_intensity": null, "raman_active": true, "kinetic_energy": "O 100%", "motion": "stretches Pd–O and Zr–O"}, {"frequency_cm-1": 749, "symmetry": "A1g", "relative_intensity": null, "raman_active": true, "kinetic_energy": "O 100%", "motion": "stretches Pd–O and Zr–O"}]}, "ground_state": {"method": "r²SCAN", "program": "dft", "energy_above_hull_meV_per_atom": 9, "magnetic_order": "none"}, "notes_on_the_results": {"notes": ["The Born charges, as means over directions and each element's atoms, are 2.75 for Ba, 3.88 for Pd, 7.62 for Zr and −2.83 for O. A line's dipole needn't follow from the mean Born charges, since their principal values run from −5.23 to −1.64 for O. A flat surface's strongest phonon polariton, at which the permittivity is −1, lies at 673 cm⁻¹."]}, "run_times": {"this_property": ["r²SCAN DFPT Γ-point phonons, permittivity and Born charges with their ground state (10 atoms, 6×6×6 k-mesh, further k-points of its own for the field's response): 35 s on 16 vCPUs (AMD EPYC)."]}}